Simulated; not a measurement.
{"formula": "Sc3Pu(BO3)4", "space_group": "C2", "property": "relaxed structure and formation energy", "method": {"name": "r²SCAN", "program": "dft", "known_error": "On compounds of Pa to Cm in our tests, with or without rVV10, it missed over 50 measured formation enthalpies by 0.07 to 0.08 eV per atom and 147 volumes by 2.2% on average."}, "notes": ["A learned potential took the relaxation's first steps, and DFT finished it. No distortion of lower symmetry was looked for, except any that an order of spins or orbitals brings, so the crystal may be unstable against one.", "The values with spin–orbit coupling rest on a further run, with no atom moved and the spins started along c. All the others leave it out. With Pa to Cm we haven't tested the coupling's effect on the formation energy against measurement, and it can differ much between functionals and between programs.", "The hull is built from a list of measured and predicted phases of these elements, in the same method. Most of those were relaxed by a learned potential and then loosely by DFT, which in a few left the potential's cell as it was.", "In our tests the cohesive energies of 22 transition metals missed by 0.4 eV per atom on average, and a compound carries its elements' errors in proportion.", "In our tests the cohesive energies of Th to Cm missed by up to 1 eV per atom.", "The density takes Pu's mass number as 244.", "A label such as Sc1 counts that element's sites, in the structure's order.", "A partly filled 5f shell has several states in r²SCAN, and a calculation can end in one that is up to 0.1 eV per atom above the lowest, with another gap and another ranking of the magnetic orders. An order of the 5f electrons can distort a crystal far more here than it really does: in our tests it strained a cubic one by 3.5%.", "The moments on plutonium are the spins alone, without the orbital moment, which opposes the spin and is usually as large or larger. The real moments on plutonium, and their order, may be quite different, or they may vanish. With five 5f electrons plutonium's real moment is about 1 μB at most, and with six it is zero, so a larger spin here doesn't mean a larger real moment.", "Plutonium has no stable isotope, so this crystal is radioactive.", "With spin–orbit coupling a gap in r²SCAN is usually too narrow, so it needn't be nearer the real one than the gap without.", "r²SCAN can choose the wrong magnetic order, or give one to a crystal that really has none."], "caution": "Some of these results are doubtful; see the notes after them.", "values": {"formation_energy_eV_per_atom": -3.235, "energy_above_hull_meV_per_atom": 6, "cohesive_energy_eV_per_atom": 6.94, "band_gap_eV": 0.96, "gap_is_direct": true, "least_direct_gap_eV": 0.96, "density_g_per_cm3": 4.64, "volume_Å3_per_atom": 10.99, "magnetic_order": "ferromagnetic", "kind_of_order_is_decided_in_this_method": false, "net_moment_μB_per_formula_unit": 5.0, "formation_energy_with_spin_orbit_eV_per_atom": -3.229, "band_gap_with_spin_orbit_eV": 0.84, "dimensions_of_bonding": 3, "is_polar": true, "nearest_neighbours_Å": {"B–O": 1.37, "Sc–O": 2.06, "Pu–O": 2.39}, "neighbours": {"Sc1 and Sc2": "6 O at 2.06 to 2.17 Å [ScO₆ octahedron, angles 75 to 102°]", "Pu": "8 O at 2.39 to 2.81 Å [2 more O at 3.34 Å]", "B1, B2 and B3": "3 O at 1.37 to 1.38 Å", "O1, O2 and O3": "1 B at 1.37 to 1.38 Å and 2 Sc at 2.10 to 2.13 Å", "O4, O5 and O7": "1 B at 1.37 to 1.38 Å, 1 Sc at 2.06 to 2.08 Å (B–O–Sc 126 to 135°) and 1 Pu at 2.39 to 2.52 Å", "O6": "1 B at 1.38 Å, 2 Sc at 2.15 and 2.17 Å and 1 Pu at 2.81 Å"}, "shortest_distances_of_other_pairs_Å": {"Pu–B": 3.01, "Sc–Sc": 3.33, "Sc–Pu": 3.74}, "lowest_mixture_of_other_formulas": [{"formula": "ScBO3", "space_group": "R-3c", "share_of_atoms": 0.75, "formation_energy_eV_per_atom": -3.273, "structure_is_from": "the Materials Project"}, {"formula": "PuBO3", "space_group": "Cmcm", "share_of_atoms": 0.25, "formation_energy_eV_per_atom": -3.146, "structure_is_from": "OQMD"}], "energy_above_that_mixture_meV_per_atom": 6}, "structure": {"cell": {"a": 7.909, "b": 9.655, "c": 6.254, "beta": 113.03}, "sites": [["Sc", "2a", 0, 0, 0], ["Sc", "4c", 0.2212, 0.3278, 0.5346], ["Pu", "2a", 0, 0.5802, 0], ["B", "2b", 0, 0.0492, 0.5], ["B", "2b", 0, 0.601, 0.5], ["B", "4c", 0.2242, 0.2783, 0.0492], ["O", "2b", 0, 0.1918, 0.5], ["O", "2b", 0, 0.4591, 0.5], ["O", "4c", 0.0698, 0.9786, 0.3613], ["O", "4c", 0.0921, 0.6681, 0.3856], ["O", "4c", 0.1709, 0.3629, 0.1872], ["O", "4c", 0.1934, 0.8322, 0.091], ["O", "4c", 0.2123, 0.1357, 0.0486]], "relaxed_in": "r²SCAN", "before_relaxation": {"source": "a calculated one from the Alexandria database", "space_group": "R32", "cell": {"a": 9.884, "c": 7.997}, "sites": [["Sc", "9d", 0.5471, 0, 0], ["Pu", "3a", 0, 0, 0], ["B", "3b", 0, 0, 0.5], ["B", "9e", 0.4516, 0, 0.5], ["O", "9e", 0.5918, 0, 0.5], ["O", "9e", 0.8597, 0, 0.5], ["O", "18f", 0.0189, 0.2102, 0.1791]]}}, "notes_on_the_results": {"notes": ["The lowest orders that were compared lie within 1 meV per magnetic atom of each other, so in this method the crystal would order only below about 10 K, if at all, unless other pairs of spins couple more strongly.", "The crystal's relaxation began in space group R32 with 20 atoms in the primitive cell, and didn't keep that symmetry.", "Through its 6 O, Sc1 shares edges with 2 Sc and 1 Pu, and corners with 2 Pu and 6 B. Through its 6 O, Sc2 shares edges with 2 Sc and 1 Pu, and corners with 1 Pu and 6 B. Through its 8 O, Pu shares edges with 3 Sc and 2 B, and corners with 4 Sc and 4 B. Through its 3 O, B1 shares corners with 6 Sc. Through its 3 O, B2 shares corners with 4 Sc and 2 Pu. Through its 3 O, B3 shares an edge with 1 Pu, and corners with 4 Sc and 1 Pu.", "The formation energy is relative to hcp Sc (ferromagnetic in r²SCAN, unlike the real metal; the moments lower that metal by about 40 meV per Sc atom), distorted δ-Pu (not its usual form, antiferromagnetic in r²SCAN, unlike the real metal), α-rhombohedral B and O₂ molecules.", "No other structure of this formula was found to lie lower.", "The magnetic order is undecided, since the lowest states are too close to rank with confidence.", "The starting structure's symmetry leaves electrons in a partly filled degenerate level, so strains that split it were tried too, and led to this state.", "Spin–orbit coupling, which the search of orders leaves out, splits an f shell's levels by itself, so the real crystal may gain nothing by distorting.", "The band gap is direct, at the zone-boundary point k = (1, 0, −0.5). Both edges of the gap belong to the majority spin. The conduction bands are as low at a point near k = (0.45, 0, −0.34), to within 0.01 eV. r²SCAN puts the filled 5f levels of plutonium too high and the empty ones too low, so the real gap may be much wider than r²SCAN's, as it was by 1.5 to 2 eV in our tests of three dioxides. Here k is in the reciprocal axes of the conventional cell."]}, "run_times": {"relaxation_and_ground_state": ["The learned potential PET-OMat, first guess at the structure, which DFT may not use (20 atoms): 12 s on 4 vCPUs (AMD EPYC).", "r²SCAN single point, 2 runs (20 atoms, spin-polarised): 52 s (100 k-points, light settings) and 69 s (54 k-points) on 4 vCPUs (Intel Xeon).", "r²SCAN single point, 19 runs (spin-polarised): from 22 s (20 atoms, 180 k-points, light settings) to 6.6 min (40 atoms, 108 k-points) on 16 vCPUs (Intel Xeon), summing to 47 min.", "r²SCAN relaxation, 5 runs (spin-polarised): from 74 s (20 atoms, 100 k-points, 6 steps) to 11 min (20 atoms, 84 k-points, 16 steps) on 16 vCPUs (Intel Xeon), summing to 25 min.", "r²SCAN single point with band energies, 3 runs (20 atoms, spin-polarised): from 2.1 min (60 k-points, bands at 20 k-points) to 7.8 min (192 k-points, bands at 36 k-points) on 16 vCPUs (Intel Xeon), summing to 15 min.", "r²SCAN+SOC single point with band energies, 2 runs (20 atoms, 60 k-points): 6.8 min (bands at 20 k-points) and 39 min (with a search for the band edges over many further k-points) on 16 vCPUs (Intel Xeon).", "Together these used 36 vCPU-hours."]}}